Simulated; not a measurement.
{"formula": "Na4Al3Ge3O12Br", "space_group": "P-43n", "property": "relaxed structure and formation energy", "method": {"name": "r²SCAN", "program": "dft", "known_error": "On oxides and halides in our tests, it missed measured formation enthalpies by 0.07 eV per atom and volumes by 1% on average. Its competing phases and elements may have used any of our builds. Put on one zero, their energies agreed within 0.13 meV per atom in nine of ten, but about one magnetic run in fifty ended in another state."}, "notes": ["A learned potential took the relaxation's first steps, and DFT finished it. No distortion of lower symmetry was looked for, except any that an order of spins or orbitals brings, so the crystal may be unstable against one.", "The hull is built from a list of measured and predicted phases of these elements, in the same method. Most of those were relaxed by a learned potential and then loosely by DFT, which in a few left the potential's cell as it was.", "Our list of phases has no other structure of this formula, so none was compared.", "The gap in r²SCAN is typically 20 to 30% too narrow, by our tests."], "values": {"formation_energy_eV_per_atom": -2.397, "energy_above_hull_meV_per_atom": 0, "cohesive_energy_eV_per_atom": 5.1, "band_gap_eV": 4.65, "gap_is_direct": true, "least_direct_gap_eV": 4.65, "density_g_per_cm3": 2.93, "volume_Å3_per_atom": 16.33, "magnetic_order": "none", "dimensions_of_bonding": 3, "is_polar": false, "nearest_neighbours_Å": {"Ge–O": 1.74, "Al–O": 1.75, "Na–O": 2.31, "Na–Br": 2.85}, "neighbours": {"Na": "3 O at 2.31 Å and 1 Br at 2.85 Å [NaO₃Br tetrahedron, angles 105 to 114°]", "Al": "4 O at 1.75 Å [AlO₄ tetrahedron]", "Ge": "4 O at 1.74 Å [GeO₄ tetrahedron]", "O": "1 Ge at 1.74 Å, 1 Al at 1.75 Å (Ge–O–Al 134°) and 1 Na at 2.31 Å", "Br": "4 Na at 2.85 Å"}, "shortest_distances_of_other_pairs_Å": {"Al–Ge": 3.21, "Na–Al": 3.39, "Na–Ge": 3.39}, "lowest_mixture_of_other_formulas": [{"formula": "NaAlGeO4", "space_group": "P2_1/c", "share_of_atoms": 0.913, "formation_energy_eV_per_atom": -2.438, "structure_is_from": "the Materials Project"}, {"formula": "NaBr", "space_group": "Fm-3m", "share_of_atoms": 0.087, "formation_energy_eV_per_atom": -1.807, "structure_is_from": "the Materials Project"}], "energy_above_that_mixture_meV_per_atom": -15}, "measured": ["Measured at an unlisted temperature: a = 9.095 Å (Acta Crystallographica C 45, 843, 1989; COD 2020240). The relaxed volume is 0.1% smaller. In the measured cell, the relaxed fractional coordinates put every atom within 0.03 Å of its measured place.", "Measured: volume 16.35 Å³/atom (diffraction)."], "structure": {"cell": {"a": 9.091}, "sites": [["Na", "8e", 0.1807, 0.1807, 0.1807], ["Al", "6c", 0.25, 0.5, 0], ["Ge", "6d", 0.25, 0, 0.5], ["O", "24i", 0.0704, 0.3559, 0.6447], ["Br", "2a", 0, 0, 0]], "relaxed_in": "r²SCAN", "before_relaxation": {"source": "a measured one from the Crystallography Open Database", "space_group": "P-43n", "cell": {"a": 9.095}, "sites": [["Na", "8e", 0.1813, 0.1813, 0.1813], ["Al", "6c", 0.25, 0.5, 0], ["Ge", "6d", 0.25, 0, 0.5], ["O", "24i", 0.0679, 0.3555, 0.6451], ["Br", "2a", 0, 0, 0]]}}, "notes_on_the_results": {"notes": ["Through its 3 O and 1 Br, Na shares corners with 3 Na (Na–Br–Na 109°), 3 Al and 3 Ge. Through its 4 O, Al shares corners with 4 Na and 4 Ge. Through its 4 O, Ge shares corners with 4 Na and 4 Al.", "The formation energy is relative to bcc Na, fcc Al, diamond Ge, O₂ molecules and solid Br₂.", "The relaxed crystal is itself among the listed phases, one from the Materials Project, and the Materials Project or the COD lists a sample in its space group.", "No moments survive from a start with parallel spins.", "The band gap is direct, at Γ."]}, "run_times": {"relaxation_and_ground_state": ["The learned potential PET-MAD, first guess at the structure, which DFT may not use (46 atoms): 11 s on 4 vCPUs (AMD EPYC).", "r²SCAN single point, 2 runs (46 atoms): 14 s (54 k-points) and 16 s (3×3×3 k-mesh, spin-polarised) on 16 vCPUs (AMD EPYC).", "r²SCAN relaxation (46 atoms, 3×3×3 k-mesh, 4 steps): 18 s on 16 vCPUs (AMD EPYC).", "r²SCAN single point with band energies, 2 runs (46 atoms, 3×3×3 k-mesh): 10 s (bands at 3 k-points) and 29 s (bands at 26 k-points) on 16 vCPUs (AMD EPYC).", "Together these used 24 vCPU-minutes."]}}